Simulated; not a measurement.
{"formula": "C24H26N2O18", "space_group": "P-1", "property": "effective masses", "method": {"name": "r²SCAN+rVV10 without spin–orbit coupling or phonons, as the bare bands' conductivity masses, averaged over each edge's carriers at 300 K", "program": "The DFT code and BoltzTraP2 26.3.1"}, "notes": ["A carrier's mass is the harmonic mean over directions.", "The distance to the next band is the least at one k-point, among the states within 0.1 eV of the edge.", "A density-of-states mass gives the effective density of states at 300 K, and can lie under the conductivity mass where a band isn't parabolic.", "Values are capped at 50 mₑ. A heavier mass is only rough, and the interpolation's noise can make it far too light.", "Coordinates of k are in the reciprocal axes of the conventional cell.", "The remaining notes are on the crystal's structure and ground state.", "In a crystal of molecules, the gap in r²SCAN+rVV10 was typically 35 to 45% narrower than by G₀W₀ in our tests."], "structure": {"cell": {"a": 7.955, "b": 8.365, "c": 9.594, "alpha": 86.96, "beta": 89.03, "gamma": 72.52}, "sites": [["C", "2i", 0.0235, 0.2311, 0.06], ["C", "2i", 0.0484, 0.522, 0.3573], ["C", "2i", 0.0921, 0.623, 0.4695], ["C", "2i", 0.1685, 0.0822, 0.0197], ["C", "2i", 0.1918, 0.0382, 0.8816], ["C", "2i", 0.2701, 0.0245, 0.2722], ["C", "2i", 0.279, 0.9811, 0.122], ["C", "2i", 0.3185, 0.8645, 0.6877], ["C", "2i", 0.3199, 0.8943, 0.8411], ["C", "2i", 0.41, 0.839, 0.0834], ["C", "2i", 0.4181, 0.3643, 0.076], ["C", "2i", 0.4324, 0.7925, 0.9449], ["H", "2i", 0.0263, 0.5941, 0.2581], ["H", "2i", 0.0111, 0.2581, 0.5188], ["H", "2i", 0.1317, 0.5991, 0.6839], ["H", "2i", 0.1042, 0.1143, 0.8024], ["H", "2i", 0.1614, 0.5748, 0.0144], ["H", "2i", 0.1546, 0.4059, 0.3435], ["H", "2i", 0.215, 0.6498, 0.4443], ["H", "2i", 0.2252, 0.4195, 0.6021], ["H", "2i", 0.2139, 0.9567, 0.4549], ["H", "2i", 0.3639, 0.1558, 0.5848], ["H", "2i", 0.4766, 0.2591, 0.5122], ["H", "2i", 0.4973, 0.7614, 0.1622], ["H", "2i", 0.5095, 0.385, 0.2587], ["O", "2i", 0.0116, 0.7397, 0.8173], ["O", "2i", 0.0625, 0.6773, 0.0457], ["O", "2i", 0.1935, 0.9357, 0.3533], ["O", "2i", 0.2514, 0.9898, 0.6069], ["O", "2i", 0.3042, 0.4139, 0.9839], ["O", "2i", 0.3389, 0.1254, 0.3132], ["O", "2i", 0.3771, 0.7166, 0.6447], ["O", "2i", 0.4025, 0.2551, 0.5934], ["O", "2i", 0.4111, 0.4499, 0.1856], ["N", "2i", 0.1131, 0.5262, 0.6059]], "relaxed_in": "r²SCAN+rVV10", "starting_structure": "a measured one from the Crystallography Open Database"}, "values": {"electron_mass_mₑ": 6.6, "electron_masses_by_direction_mₑ": {"at 4° from a": 3.1, "along c": 8.3, "at 4° from the normal to the ac plane": "over 50"}, "electron_density_of_states_mass_mₑ": 6.6, "effective_density_of_conduction_states_at_300_K_per_cm3": 4.3e+20, "conduction_bottom_at": "zone-boundary point k = (0.5, 0.5, 0.5)", "distance_to_the_next_conduction_band_eV": 0.06, "hole_mass_mₑ": "over 50", "hole_masses_by_direction_mₑ": {"at 15° from the normal to the bc plane": "over 50", "at 15° from c": "over 50", "at 10° from the normal to the ac plane": "over 50"}, "hole_density_of_states_mass_mₑ": 20, "effective_density_of_valence_states_at_300_K_per_cm3": 2.3e+21, "valence_top_at": "zone-boundary point k = (0.5, 0, 0)", "distance_to_the_next_valence_band_eV": 0.12}, "ground_state": {"method": "r²SCAN+rVV10", "program": "dft", "energy_above_hull_meV_per_atom": 139, "magnetic_order": "none"}, "notes_on_the_results": {"notes": ["Electrons, whose edge lies at the zone-boundary point k = (0.5, 0.5, 0.5): 3.15 mₑ at 4° from a, 8.30 along c and 67 at 4° from the normal to the ac plane, with a harmonic mean of 6.62. Their density-of-states mass, with all bands and valleys, is 6.62 mₑ. At the edge's own wavevector, the next band lies 0.15 eV higher. Among the states within 0.1 eV of the edge, that vertical distance falls to about 0.06 eV.", "The valence band comes within 0.02 eV of its top at the zone-boundary point k = (0.5, 0.5, 0.5) too.", "Holes, whose edge lies at the zone-boundary point k = (0.5, 0, 0): 190 mₑ at 15° from the normal to the bc plane, 280 at 15° from c and 590 at 10° from the normal to the ac plane, with a harmonic mean of 280. Their band comes within 0.02 eV of that edge at the zone-boundary point k = (0.5, 0.5, 0.5), where the gap counts as direct. Their density-of-states mass, with all bands and valleys, is 20.4 mₑ. At the edge's own wavevector, the next band lies 0.24 eV lower. Among the states within 0.1 eV of the edge, that vertical distance falls to about 0.12 eV."], "on_the_method": {"known_error": "We have no test on crystals of molecules or on bands as narrow as its electrons' and holes', whose masses depend strongly on the functional, and whose real carriers often hop as small polarons."}}, "run_times": {"this_property": ["r²SCAN+rVV10 single point with band energies, 6 runs (70 atoms, 3×3×3 k-mesh): from 21 s (bands at 2 k-points) to 86 s (bands at 320 k-points) on 16 vCPUs, summing to 5.0 min.", "BoltzTraP2, band interpolation and Boltzmann transport (70 atoms, 7 bands, 347 irreducible k-points): 4 s on 4 vCPUs (AMD EPYC).", "Together these used 81 vCPU-minutes."]}}